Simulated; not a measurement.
{"material": "amorphous Al₅₅Y₄₀Zr₅ oxide", "nominal_atomic_percent": {"Al": 21.78, "O": 60.4, "Y": 15.84, "Zr": 1.98}, "how_its_cells_were_made": "The learned potential PET-MAD-S 1.6 cooled 6 melts of about 101 atoms (starting temperature 3400 to 3900 K) at 74 to 85 K/ps, with its pressure corrected to DFT's, to 45% of their starting temperature, and then to 300 K in a few ps. VASP, in r²SCAN+rVV10 without spin, then relaxed each glass's atoms and volume at 0 K. Springs kept the hot anions from pairing. So fast a quench leaves more disorder than a real glass has, and the composition may really crystallise or unmix.", "cell": "Number 4 of 6. One cell's values scatter about the glass's.", "atoms_in_the_cell": {"Al": 22, "O": 61, "Y": 16, "Zr": 2}, "structure": {"method": "A learned potential's quench, last relaxed in r²SCAN+rVV10 by our DFT code.", "cubic_cell_side_angstrom": 10.787, "positions_angstrom": {"Al": [[3.21, 7.11, 5.24], [0.05, 9.35, 2.0], [2.02, 0.85, 4.79], [3.12, 6.85, 8.49], [5.15, 9.88, 9.61], [9.41, 6.76, 3.28], [9.14, 5.23, 6.2], [7.63, 5.15, 8.73], [10.35, 2.64, 5.12], [0.76, 6.14, 5.59], [4.36, 2.23, 6.42], [5.47, 1.61, 3.49], [2.33, 6.42, 2.32], [0.37, 7.98, 7.71], [6.15, 9.38, 1.21], [9.95, 10.7, 6.56], [10.02, 3.98, 2.1], [0.09, 8.92, 4.91], [4.68, 1.87, 0.13], [4.28, 3.92, 8.53], [5.66, 6.98, 10.15], [7.67, 3.57, 4.01]], "O": [[0.03, 6.08, 7.28], [6.39, 8.58, 10.45], [4.45, 5.92, 4.65], [3.61, 9.98, 8.74], [1.05, 7.89, 5.98], [7.65, 4.54, 5.44], [7.54, 10.11, 1.9], [9.5, 3.34, 3.68], [3.09, 2.74, 7.82], [0.43, 9.98, 7.68], [6.16, 9.63, 8.16], [9.94, 6.09, 4.83], [5.62, 1.1, 6.84], [2.86, 0.7, 3.24], [3.08, 0.77, 6.19], [10.29, 3.88, 6.38], [5.68, 0.79, 9.95], [5.11, 3.9, 7.0], [2.99, 5.11, 8.86], [9.98, 5.72, 2.0], [5.33, 10.7, 4.04], [10.35, 8.6, 0.53], [9.45, 1.35, 5.77], [3.58, 7.58, 2.21], [8.69, 10.57, 7.86], [7.21, 1.9, 3.69], [5.0, 3.47, 10.08], [8.7, 3.29, 1.14], [6.76, 4.51, 2.85], [1.29, 2.49, 4.68], [3.82, 7.16, 6.92], [1.87, 6.41, 4.07], [4.06, 7.51, 9.8], [5.43, 2.08, 1.72], [8.8, 1.08, 10.34], [10.36, 0.25, 2.1], [10.39, 8.3, 3.34], [1.59, 7.63, 8.92], [6.03, 5.94, 8.76], [7.77, 7.26, 3.37], [6.38, 8.25, 5.81], [1.81, 9.51, 2.0], [0.59, 3.17, 1.31], [8.46, 5.39, 10.23], [2.06, 5.0, 6.09], [5.79, 6.02, 0.77], [3.02, 4.77, 2.23], [7.82, 3.39, 8.67], [0.69, 10.52, 5.0], [1.58, 6.49, 0.74], [5.69, 8.62, 2.71], [8.09, 6.12, 7.32], [9.28, 9.18, 5.7], [4.5, 2.63, 4.64], [2.93, 2.06, 0.05], [1.25, 10.66, 10.34], [4.46, 9.93, 0.76], [0.44, 2.29, 8.42], [0.47, 4.65, 9.64], [9.68, 8.05, 8.74], [3.45, 8.78, 4.79]], "Y": [[6.69, 4.11, 0.75], [7.3, 9.3, 4.08], [9.65, 3.06, 9.88], [5.91, 5.86, 6.35], [2.09, 0.73, 8.43], [7.86, 8.5, 7.48], [2.27, 4.28, 0.23], [1.56, 1.07, 1.45], [9.99, 10.12, 9.72], [5.68, 6.46, 2.86], [4.68, 9.84, 6.5], [2.46, 8.7, 10.79], [10.33, 6.59, 10.46], [8.47, 1.19, 1.83], [7.14, 1.22, 8.32], [2.97, 4.1, 4.27]], "Zr": [[3.79, 9.54, 2.98], [1.13, 4.1, 7.77]]}}, "density": {"method": "The volume that VASP's r²SCAN+rVV10 gave after the learned potential's quench.", "known_error": "It was 4% from the measured density (root mean square) in 45 oxide glasses and dense films.", "g_per_cm3": 4.2}, "thermal_conductivity": {"method": "Calculated by the harmonic theory of Allen and Feldman, in r²SCAN+rVV10 without spin, by our plane-wave PAW DFT code. That relaxed the cell's atoms again at its volume, to 0.003 eV/Å, and found its force constants by perturbation theory, at 500 eV and Γ. They were interpolated to 4×4×4 wavevectors, with the long-ranged forces of the Born charges. A mode's diffusivity sums its couplings to the others by the heat flux, and we gave that sum's delta function a Gaussian's standard deviation of 1.2 meV, which is four spacings of the lower half of the modes. The modes have Bose–Einstein statistics, and the structure is frozen at every temperature. Anharmonicity, the long free paths of sound waves, any electrons' heat and a film's interfaces are left out.", "known_error": "It usually reads low, and it failed its check on films. For about 55 bulk oxide glasses at room temperature, it gave a median 0.8 of the measured value, and 0.65 to 1.1 for eight in ten. About a quarter of those were measured as diffusivities, which we multiplied by our own heat capacities. For 19 oxide and nitride films the median was 0.8 too, but that range was 0.5 to 1.6, and it predicted the changes between one laboratory's films no better than assuming none. In–Zn and In–Ga–Zn oxides read 0.45 to 0.75, and no oxide of Hf or Zr could be checked. Other temperatures are nearly unchecked, and the cold values can be much lower still, as Si₃N₄'s was at 100 K.", "at_300_k_w_per_m_k": 1.03, "along_x_y_and_z_at_300_k_w_per_m_k": [0.948, 1.06, 1.08], "by_temperature_w_per_m_k": {"100 K": 0.484, "150 K": 0.693, "200 K": 0.843, "250 K": 0.95, "300 K": 1.03, "400 K": 1.12, "500 K": 1.18, "600 K": 1.21}}, "dielectric_response": {"method": "Perturbation theory in r²SCAN+rVV10 by our DFT code, on a shifted 2×2×2 mesh, with the ions' part from the harmonic modes at Γ. One soft mode can dominate that part in a cell.", "known_error": "These weren't themselves checked against measurements. In 356 oxide cells both constants were a median 2% above those of a method in VASP, whose static constant erred by about 25% against measured oxides. That one was 1.6 to 1.8 times too high for five of nine films with much La or Zr, and only 0.4 to 0.6 of the four highest measured constants, those of Nb₂O₅, SrTa₂O₆, LaLuO₃ and a bismuth borate.", "electronic_dielectric_constant": 3.37, "static_dielectric_constant": 14.3, "mean_born_charges_e": {"Al": 2.75, "O": -2.1, "Y": 3.65, "Zr": 4.59}}, "run_times": ["r²SCAN+rVV10 relaxation, perturbation theory with a field and Allen–Feldman sums in our DFT code (101 atoms): 415 s on 16 vCPUs (AMD EPYC)."]}